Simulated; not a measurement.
{"formula": "C20H14ClN", "space_group": "P-1", "property": "band gap under pressure", "method": {"name": "r²SCAN+rVV10, from cells of slightly less and more volume with the shape and atoms relaxed, at 0 K", "program": "dft", "known_error": "In our tests of r²SCAN on nine mostly stiff crystals without moments, the gap's dE/d ln V was on average 1.0 eV from the measured one and its dE/dP 7 meV per GPa, though a soft crystal's error per GPa can be many times that."}, "notes": ["Its molecules, chains or layers are only weakly bound to one another, so the modulus, and any slope per GPa, is rough.", "The remaining notes are on the crystal's structure and ground state.", "In a crystal of molecules, the gap in r²SCAN+rVV10 was typically 35 to 45% narrower than by G₀W₀ in our tests."], "caution": "Some of these results are doubtful; see the notes after them.", "structure": {"cell": {"a": 5.535, "b": 10.324, "c": 13.28, "alpha": 103.06, "beta": 89.46, "gamma": 102.05}, "sites": [["C", "2i", 0.0332, 0.1857, 0.2848], ["C", "2i", 0.0437, 0.5806, 0.2521], ["C", "2i", 0.0218, 0.2829, 0.5802], ["C", "2i", 0.0561, 0.7764, 0.5301], ["C", "2i", 0.1131, 0.6336, 0.3561], ["C", "2i", 0.108, 0.2518, 0.3889], ["C", "2i", 0.1928, 0.2146, 0.2059], ["C", "2i", 0.1589, 0.3877, 0.7912], ["C", "2i", 0.2023, 0.9086, 0.7338], ["C", "2i", 0.2271, 0.2522, 0.6227], ["C", "2i", 0.2337, 0.4396, 0.9037], ["C", "2i", 0.2919, 0.3033, 0.727], ["C", "2i", 0.3234, 0.9201, 0.2401], ["C", "2i", 0.3375, 0.3439, 0.4104], ["C", "2i", 0.29, 0.9884, 0.832], ["C", "2i", 0.3525, 0.9205, 0.6478], ["C", "2i", 0.4178, 0.3043, 0.2293], ["C", "2i", 0.4109, 0.9941, 0.3371], ["C", "2i", 0.4774, 0.9291, 0.1568], ["C", "2i", 0.4913, 0.3698, 0.3321], ["H", "2i", 0.1409, 0.1655, 0.1257], ["H", "2i", 0.1489, 0.5137, 0.2045], ["H", "2i", 0.141, 0.8546, 0.2283], ["H", "2i", 0.1631, 0.5301, 0.9381], ["H", "2i", 0.1631, 0.3622, 0.9472], ["H", "2i", 0.2723, 0.6092, 0.3884], ["H", "2i", 0.1786, 0.9853, 0.8991], ["H", "2i", 0.3368, 0.1885, 0.5744], ["H", "2i", 0.3019, 0.9858, 0.4044], ["H", "2i", 0.3925, 0.3934, 0.4901], ["H", "2i", 0.3308, 0.5604, 0.6508], ["H", "2i", 0.4346, 0.4641, 0.9146], ["H", "2i", 0.4506, 0.278, 0.7589], ["H", "2i", 0.5394, 0.3242, 0.1676], ["N", "2i", 0.2768, 0.8543, 0.548], ["Cl", "2i", 0.3707, 0.8294, 0.0348]], "relaxed_in": "r²SCAN+rVV10", "starting_structure": "a measured one from the Crystallography Open Database"}, "values": {"gap_slope_with_pressure_meV_per_GPa": -87.4, "gap_slope_with_log_volume_eV": 0.85, "least_direct_gap_slope_with_log_volume_eV": 0.84, "hydrostatic_bulk_modulus_GPa": 9.7}, "ground_state": {"method": "r²SCAN+rVV10", "program": "dft", "energy_above_hull_meV_per_atom": 202, "band_gap_eV": 3.07, "magnetic_order": "none"}, "notes_on_the_results": {"notes": ["With 2% less and more volume (steps of 0.02 in ln V), and the shape and atoms relaxed, the pressure changes by +0.21 and −0.18 GPa, which is a bulk modulus of 9.7 GPa. Each 1% of volume changes a by 0.28%, b by 0.37% and c by 0.42%, and the angles too.", "The r²SCAN+rVV10 gap changes by −19 meV when squeezed and by +15 meV when stretched, so dE/d ln V is 0.85 eV and dE/dP is −87.4 meV per GPa.", "The least direct gap changes by −18 meV when squeezed and by +16 meV when stretched, so its dE/d ln V is 0.84 eV and its dE/dP is −86.9 meV per GPa.", "A slope of under 1 eV in the volume is within the method's error, so even its sign is unsure.", "The remaining notes are on the crystal's structure and ground state.", "Its volume ends 7% smaller than in the measured structure from which it began. The calculation leaves out thermal and zero-point expansion."]}, "run_times": {"this_property": ["r²SCAN+rVV10 relaxation in a fixed cell, 11 runs (72 atoms, 72 k-points): from 67 s (1 step) to 5.4 min (9 steps) on 16 vCPUs (Intel Xeon), summing to 31 min.", "r²SCAN+rVV10 single point with band energies, 3 runs (72 atoms, 16 k-points, bands at 60 k-points): 31 to 35 s each on 16 vCPUs (Intel Xeon), summing to 1.7 min.", "Together these used 8.7 vCPU-hours."]}}